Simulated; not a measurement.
{"formula": "CoCuSn6", "space_group": "R-3", "property": "relaxed structure and formation energy", "method": {"name": "r²SCAN", "program": "dft", "known_error": "On alloys and other crystals with few anions or none in our tests, it missed measured formation enthalpies by 0.05 eV per atom and volumes by 1.5% on average. Its competing phases and elements may have used any of our builds. Put on one zero, their energies agreed within 0.13 meV per atom in nine of ten, but about one magnetic run in fifty ended in another state."}, "notes": ["A learned potential took the relaxation's first steps, and DFT finished it. No distortion of lower symmetry was looked for, except any that an order of spins or orbitals brings, so the crystal may be unstable against one.", "The values with spin–orbit coupling rest on a further run, with no atom moved. All the others leave it out.", "The hull is built from a list of measured and predicted phases of these elements, in the same method. Most of those were relaxed by a learned potential and then loosely by DFT, which in a few left the potential's cell as it was.", "In our tests the cohesive energies of 22 transition metals missed by 0.4 eV per atom on average, and a compound carries its elements' errors in proportion.", "The states at the Fermi level are averaged over about 0.1 eV.", "The formation energy is relative to ferromagnetic fcc Co (lower in r²SCAN than its usual form), fcc Cu and grey Sn.", "Our list of phases has no other structure of this formula, so none was compared.", "r²SCAN puts the magnetic metals Cr, Fe and Co too low in energy beside many of their compounds, so one that has been made can seem unstable, most of all where that element is among its competing phases. In our tests, the formation energies of CoSb, Co₂P, Zr₂Co, HfCo₂, FeGe, FeSi and Cr₃Si lay about 0.1 to 0.2 eV per atom above measured ones, but those of Pt's alloys with Cr or Fe (CrPt₃, FePt, FePt₃ and Fe₃Pt) lay about as far below. r²SCAN puts grey tin, the reference for Sn, about 0.1 eV per atom too far below white tin, the metal (against the real difference in Mehl et al., arXiv:2010.07168). So a metal's formation energy can be about 0.1 eV too high for each Sn atom, as our fit to measured intermetallics also finds, with a wide scatter. That changes its energy above the hull only where elemental Sn is a competing phase."], "structure": {"cell": {"a": 6.118, "c": 17.077}, "sites": [["Co", "3a", 0, 0, 0], ["Cu", "3b", 0, 0, 0.5], ["Sn", "18f", 0.0171, 0.3104, 0.7486]], "relaxed_in": "r²SCAN", "before_relaxation": {"source": "a calculated one from the Alexandria database", "space_group": "R-3", "cell": {"a": 6.155, "c": 17.427}, "sites": [["Co", "3a", 0, 0, 0], ["Cu", "3b", 0, 0, 0.5], ["Sn", "18f", 0.0178, 0.3141, 0.7496]]}}, "values": {"formation_energy_eV_per_atom": 0.196, "energy_above_hull_meV_per_atom": 196, "cohesive_energy_eV_per_atom": 3.33, "band_gap_eV": 0.0, "states_at_fermi_level_per_eV_per_atom": 0.53, "unenhanced_sommerfeld_coefficient_mJ_per_K2_per_mol_of_atoms": 1.26, "density_g_per_cm3": 7.51, "volume_Å3_per_atom": 23.07, "magnetic_order": "none", "formation_energy_with_spin_orbit_eV_per_atom": 0.199, "band_gap_with_spin_orbit_eV": 0.0, "states_at_fermi_level_with_spin_orbit_per_eV_per_atom": 0.55, "dimensions_of_bonding": 3, "is_polar": false, "nearest_neighbours_Å": {"Co–Sn": 2.5, "Cu–Sn": 2.65}, "neighbours": {"Co": "6 Sn at 2.50 Å [octahedron]", "Cu": "6 Sn at 2.65 Å [octahedron]", "Sn": "1 Co at 2.50 Å, 1 Cu at 2.65 Å (Co–Sn–Cu 124°) and 2 Sn at 3.20 Å"}, "lowest_mixture_of_other_formulas": [{"formula": "Sn", "share_of_atoms": 0.75}, {"formula": "Co", "share_of_atoms": 0.125}, {"formula": "Cu", "share_of_atoms": 0.125}], "energy_above_that_mixture_meV_per_atom": 196}, "notes_on_the_results": {"notes": ["No lower state came from starting with parallel or opposed spins."]}, "run_times": {"relaxation_and_ground_state": ["The learned potential PET-OMat, first guess at the structure, which DFT may not use (8 atoms): 7 s on 4 vCPUs (AMD EPYC).", "r²SCAN single point, 5 runs (8 atoms): from 9 s (200 k-points, light settings) to 24 s (200 k-points, spin-polarised, light settings) on 4 vCPUs (Intel Xeon), summing to 85 s.", "r²SCAN single point, 3 runs (16 atoms, 100 k-points, spin-polarised, light settings): 15 to 43 s each on 16 vCPUs (Intel Xeon), summing to 92 s.", "r²SCAN relaxation (8 atoms, 6×6×6 k-mesh, 6 steps): 16 s on 16 vCPUs (Intel Xeon).", "r²SCAN single point with band energies (8 atoms, 320 k-points, bands at 246 k-points): 15 s on 16 vCPUs (Intel Xeon).", "r²SCAN single point with density of states (8 atoms, 100 k-points, 800-point k-mesh for the density of states): 8 s on 16 vCPUs (Intel Xeon).", "r²SCAN+SOC single point with density of states (8 atoms, 100 k-points, 800-point k-mesh for the density of states): 22 s on 16 vCPUs (Intel Xeon).", "Together these used 47 vCPU-minutes."]}}